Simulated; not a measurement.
{"formula": "Cs2AmTe3O12", "space_group": "R-3m", "property": "band gap", "method": {"name": "HSE06, without phonons or spin–orbit coupling", "program": "our DFT code", "known_error": "We have no test on such magnets, and in our tests on four magnetic dioxides of actinides HSE06 missed the measured gap by 0.3 eV on average."}, "notes": ["Whether the gap is direct is judged in the zone of the magnetic cell, which is twice as large as the crystal's primitive cell and folds its bands.", "With americium this gap may depend on the code: in our one test, of its diiodide, VASP's was 0.4 eV narrower than our DFT code's.", "Spin–orbit coupling, which is left out, splits a partly filled f shell, and may change this gap markedly.", "The remaining notes are on the crystal's structure and ground state.", "Nearly all the compounds of Am from which the hull is built are copies of like elements' compounds, so a missing competing phase is likelier than usual.", "A partly filled 5f shell has several states in r²SCAN, and a calculation can end in one that is up to 0.1 eV per atom above the lowest, with another gap and another ranking of the magnetic orders. In our tests against measurement, r²SCAN bound trivalent americium too weakly, by about 0.8 eV for each Am atom, and tetravalent by 0.4. So it can make americium divalent where it really isn't.", "r²SCAN puts the filled 5f levels of americium too high and the empty ones too low, so the real gap may be much wider than r²SCAN's, as it was by 1.5 to 2 eV in our tests of three dioxides.", "r²SCAN can choose the wrong magnetic order, or give one to a crystal that really has none."], "caution": "The crystal's structure or ground state is in some doubt; see the notes after the results.", "structure": {"cell": {"a": 7.277, "c": 19.168}, "sites": [["Cs", "6c", 0, 0, 0.3793], ["Am", "3a", 0, 0, 0], ["Te", "9d", 0.5, 0, 0.5], ["O", "18h", 0.1308, 0.8692, 0.185], ["O", "18h", 0.1368, 0.8632, 0.9295]], "relaxed_in": "r²SCAN", "starting_structure": "a guess, made by putting other elements into another crystal's structure, with its cell estimated from like compounds, by learned potentials and a fit to DFT's volumes"}, "values": {"band_gap_eV": 3.22, "gap_type": "direct", "least_direct_gap_eV": 3.22, "band_gap_with_spin_orbit_eV": null}, "ground_state": {"method": "r²SCAN", "program": "our DFT code", "energy_above_hull_meV_per_atom": 0, "band_gap_eV": 1.24, "band_gap_with_spin_orbit_eV": 0.68, "magnetic_order": "antiferromagnetic"}, "notes_on_the_results": {"notes": ["HSE06 with spin–orbit coupling isn't set up here for magnets. The change that the coupling makes in r²SCAN would leave a gap of 2.66 eV, but what it does to this partly filled shell there needn't hold in HSE06.", "The remaining notes are on the crystal's structure and ground state.", "The ground state's moments on americium are the spins alone, without the orbital moments that spin–orbit coupling brings. The real moments on americium, and their order, may be quite different, or they may vanish.", "The ground state's band edges weren't searched for again with spin–orbit coupling, so its gap with that may be too wide."]}, "run_times": {"this_property": ["Our DFT code, HSE06 single point with band energies, 2 runs (36 atoms, 18 k-points, bands at 7 k-points, spin-polarised): 15 to 16 min each on 32 vCPUs (Intel Xeon).", "Our DFT code, PBEsol+U single point, 2 runs (36 atoms, 4 k-points, spin-polarised): 44 to 45 s each on 4 vCPUs (Intel Xeon).", "Our DFT code, PBEsol+U search for the lowest filling of the orbitals (36 atoms, 4 k-points, spin-polarised, light settings): 3.6 min on 4 vCPUs (Intel Xeon).", "Together these used 17 vCPU-hours."]}}